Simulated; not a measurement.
{"formula": "MgTi5In2", "space_group": "Amm2", "property": "Bader charges", "method": {"name": "r²SCAN, with Bader's analysis of the density", "program": "our DFT code", "known_error": "In our tests on over 100 crystals, our DFT code's and VASP's mean charges of an element differed by 0.01 e in the median, and by about 0.3 e at most, in perchlorates, where our DFT code's match a calculation with all the electrons."}, "notes": ["Sites are numbered by element in the order of the structure's list, and are given only where an element's atoms differ by 0.05 e or more.", "A Bader charge is not an oxidation state: in a salt it's usually smaller, and in an alloy it also counts how the atoms share the space.", "Our own script averages the atoms' charges, and gives any maximum of the density on a bond between two like atoms of a non-metal or metalloid to those atoms.", "Electrons between the atoms, as in an electride, count as an atom's unless the density has a maximum there.", "The remaining notes are on the crystal's structure and ground state.", "r²SCAN can give a metal moments that are too large, or that the real one lacks, and can choose the wrong order."], "structure": {"cell": {"a": 4.812, "b": 5.916, "c": 10.655}, "sites": [["Mg", "2a", 0, 0, 0], ["Ti", "2b", 0.5, 0, 0.3488], ["Ti", "4d", 0, 0.2332, 0.249], ["Ti", "4e", 0.5, 0.2569, 0.6057], ["In", "2a", 0, 0, 0.5073], ["In", "2b", 0.5, 0, 0.8439]], "relaxed_in": "r²SCAN", "starting_structure": "a calculated one from the Open Quantum Materials Database"}, "values": {"mean_charges_e": {"Mg": 1.48, "Ti": 0.44, "In": -1.84}, "charges_of_unlike_sites_e": {"Ti1": 0.57, "Ti2": 0.34, "Ti3": 0.47, "In1": -1.78, "In2": -1.89}, "mean_basin_volumes_Å3": {"Mg": 6.4, "Ti": 16.5, "In": 31.3}}, "ground_state": {"method": "r²SCAN", "program": "our DFT code", "energy_above_hull_meV_per_atom": 25, "magnetic_order": "ferromagnetic"}, "run_times": {"this_property": ["Our DFT code, r²SCAN single point with Bader charges (8 atoms, 600 k-points, spin-polarised): 55 s on 16 vCPUs (AMD EPYC)."]}}